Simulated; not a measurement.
{"what": "The least recoil energy that knocks O off a surface, as in sputtering and in the ion step of plasma atomic layer etching", "surface": "a rearranged form of bare monoclinic HfO₂(001)", "kick": "It's given to the O atom, 50° from the outward normal, towards one azimuth that was drawn at random from those with no atom straight ahead.", "series": "Other records change the material, its ending, the modifier, its coverage, the kicked atoms or the angle.", "method": "Born–Oppenheimer molecular dynamics in plane-wave PAW DFT, with r²SCAN in VASP, a cutoff of 400 eV and no dipole correction. It has Γ alone, Gaussian smearing of 0.08 eV, whose free energy it follows, and the PAW files Hf_pv and O.", "search": "The kicked atoms are given one common velocity, and the rest start still, at 0 K. Velocity Verlet moves them on VASP's forces, with no thermostat and a time step that keeps each move under about 0.1 Å. As bonds stretch, the electrons are solved again from spin-polarised starts, and a lower state is taken. A trial near the threshold then goes back to about where that state became the lower. The energy that it still gains is added to the outward motion of the kicked atoms and their ligands. A trial ends once the leading atom has turned back, or has come clear, with whatever it carries, by 2.5 Å more than the covalent radii's sum and at least 4 Å, or by 0.8 Å less once it's over the whole slab and pulled by under 0.2 eV/Å. One that does neither in 1.6 ps or 700 steps, or that nears the slab's next image, counts as not leaving. One that is clear counts as leaving if it has energy to spare. That is its kinetic energy along the normal, less the binding that remains and the numerical drift of the total energy, of which a hot molecule, or one with atoms that weren't kicked, is charged only its rise's share. The binding comes from the slab and the fragment calculated apart, each neutral and as it stands. Kicks are tried until one that takes it off and one that doesn't lie within 6%. That assumes that a stronger kick never does less, which can fail where the atom runs into others or can take them with it. Where that seemed likely, a weaker kick was tried too.", "limits": "This is one site and one direction, and counts only the first flight. What leaves is taken to be neutral, and the electrons stay in their lowest state that was found. Their total spin is free to change, which a real flight may be too quick for, and would then cost more. There are no vibrations, which would spread the threshold, and no spin–orbit coupling, which would lower it for a heavy open-shell atom. It isn't the ion energy at which sputtering begins, since an ion passes on only part of its energy, and that has to be turned outwards.", "check_against_measurements": "Three thresholds in r²SCAN were checked against electron-beam damage. A threshold's largest part is the energy to free an atom, which was checked by 24 elements' cohesive energies, without zero-point or spin–orbit terms. In r²SCAN those are a mean of 0.36 eV (6%) off, and the differences between elements 0.51 eV (25%), of which 94% have the right sign. The three thresholds meet the marks that were set beforehand, and those differences miss theirs, of 20%. Neither check has a surface of this sort, so it's unchecked.", "slab": "Hf₃₂O₆₄, over 106 Å². The slab was cut from the bulk crystal, with 4 trilayers, of which the lowest is held. Its back is bare and relaxed. All that, and any count in its name, describes the surface as it was first made. A further search with nothing added, on learned potentials and then in DFT, found a rearranged form, which is the start here. Its energy against the first, in eV a cell, is -0.35 in r²SCAN+rVV10, -0.07 in RPBE and -0.15 in rev-vdW-DF2. Back bonds broken: 2 Hf–O. New ones: 2 Hf–O. A real surface needn't have this form. Its lattice is r²SCAN+rVV10's, from our DFT code. Its free atoms were relaxed in r²SCAN in VASP, to a largest force of 0.04 eV/Å.", "threshold_in_r²SCAN": {"eV": 14.1, "between_eV": [13.7, 14.45], "found": "as the middle of those two kicks, to within 2.7%", "the_O_leaves_just_above_it_as": "O", "ratio_to_the_frozen_removal_energy": 1.45, "note": "After a kick of 13.7 eV, O turns back, with any bonds to the slab stretched far or broken. It then still has 3.2 eV of sideways motion, and wasn't followed further, so it might bounce off, and a kick under this threshold remove it in the end."}, "the_kicked_atoms": {"about": "In r²SCAN, before the kick. Bonds are judged by distance, up to 1.25 times the covalent radii's sum, but none is counted between a compound's cations, and only one for an H on a non-metal. Bader's charges scatter by about 0.1 e between like atoms.", "kicked_mass_Da": 16.0, "depth_of_the_O_under_the_highest_atom_Å": 0.0, "bonds_to_the_rest_Å": {"O–Hf": [1.92, 1.96]}, "Bader_charges_e": {"the_kicked_O": -1.2, "mean_of_the_atoms_that_hold_it": {"Hf": 2.55}}, "the_slab's_gap_on_these_k_points_eV": 4.29}, "frozen_removal_energy": {"about": "The energy to take the kicked atoms far away with every atom frozen, theirs and the slab's, as single points on the r²SCAN structure. The slab and the free atoms are each neutral, and each the lowest that a few starting spins led to. The other methods start from r²SCAN's electronic states, and only rVV10 has long-range dispersion. Nothing relaxes, so it's more than a desorption energy.", "eV": {"r²SCAN": 9.71, "r²SCAN+rVV10": 9.76, "PBEsol": 10.01, "RPBE": 9.1, "HSE06": 9.38}, "the_methods": "agree that it costs energy", "spread_eV": 0.91, "spread_%_of_r²SCAN's": 9.4, "moments_in_r²SCAN_μB": {"free O": 2, "the slab that is left": 0.0}}, "trials_in_r²SCAN": [{"kick_eV": 13.7, "outcome": "the O turned back, while still moving fast sideways", "after_fs": 213, "steps_calculated": 169, "highest_rise_Å": 3.29, "gained_by_changes_of_spin_state_eV": 0.07, "drift_of_the_total_energy_%_of_the_kick": 1.2}, {"kick_eV": 14.45, "outcome": "O leaves", "after_fs": 86, "steps_calculated": 87, "highest_rise_Å": 2.73, "kinetic_energy_along_the_normal_eV": 0.31, "binding_that_remains_eV": 0.19, "spare_eV": 0.09, "gained_by_changes_of_spin_state_eV": 0.07, "drift_of_the_total_energy_%_of_the_kick": 0.2}, {"kick_eV": 15.25, "outcome": "O leaves", "after_fs": 77, "steps_calculated": 83, "highest_rise_Å": 2.89, "kinetic_energy_along_the_normal_eV": 0.48, "binding_that_remains_eV": 0.14, "spare_eV": 0.24, "gained_by_changes_of_spin_state_eV": 0.07, "drift_of_the_total_energy_%_of_the_kick": 0.7}, {"kick_eV": 18.06, "outcome": "O leaves", "after_fs": 58, "steps_calculated": 77, "highest_rise_Å": 3.12, "kinetic_energy_along_the_normal_eV": 1.39, "binding_that_remains_eV": 0.1, "spare_eV": 1.2, "gained_by_changes_of_spin_state_eV": 0.04, "drift_of_the_total_energy_%_of_the_kick": 0.4}, {"kick_eV": 21.61, "outcome": "O leaves", "after_fs": 44, "steps_calculated": 63, "highest_rise_Å": 3.11, "kinetic_energy_along_the_normal_eV": 2.87, "binding_that_remains_eV": 0.16, "spare_eV": 2.54, "gained_by_changes_of_spin_state_eV": 0.29, "drift_of_the_total_energy_%_of_the_kick": 0.8}], "the_slowest_flight_that_left": {"about": "In r²SCAN, after the kick of 14.45 eV. The rise, the kinetic energy and the pull are along the normal, for the centre of mass of the kicked atoms with any ligands that hung on them, less any that have broken away. Their moment is that within the PAW spheres, which hold only part of it.", "columns": ["fs", "rise_Å", "kinetic_energy_eV", "the_cell's_potential_energy_eV", "pull_back_eV_per_Å", "moment_μB"], "rows": [[6.36, 0.51, 4.4, 2.9, 4.91, 0.0], [14.76, 1.02, 2.07, 6.54, 3.23, 0.7], [26.71, 1.5, 0.87, 8.35, 1.98, 0.97], [48.79, 2.01, 0.28, 9.84, 0.11, 1.31], [74.36, 2.5, 0.32, 10.07, -0.02, 1.43]], "hardest_pull_eV_per_Å": 5.23, "at_a_rise_of_Å": 0.73, "as_O_comes_clear": {"angle_from_the_normal_deg": 74, "kinetic_energy_of_its_sideways_motion_eV": 3.75, "kinetic_energy_of_the_slab_eV": 0.5, "largest_move_of_an_atom_of_the_slab_Å": 0.18}}, "least_energy_of_a_particle_that_could_give_the_kick": {"about": "By the kinematics of one elastic head-on collision, from the r²SCAN threshold. They hold only for one direct hit from behind the atom, as by an electron that has crossed a thin foil, and aren't thresholds for a plasma's ions.", "an_ion_eV": {"He": 22.0, "Ne": 14.3, "Ar": 17.2, "Kr": 26.1, "Xe": 36.3}, "an_electron_keV": 94.0}, "tests_of_the_method": {"The frozen removal energy in r²SCAN on a shifted 2×2 mesh": {"eV": 9.74, "difference_eV": 0.04, "difference_%": 0.4}}, "structure": {"about": "In Å, with atoms counted from 0.", "cell": [[10.179, 0.0, 0.0], [0.0, 10.368, 0.0], [0.0, 0.0, 24.0]], "symbols": ["O", "O", "O", "O", "O", "O", "O", "O", "Hf", "Hf", "Hf", "Hf", "Hf", "Hf", "Hf", "Hf", "O", "O", "O", "O", "O", "O", "O", "O", "O", "O", "O", "O", "O", "O", "O", "O", "Hf", "Hf", "Hf", "Hf", "Hf", "Hf", "Hf", "Hf", "O", "O", "O", "O", "O", "O", "O", "O", "O", "O", "O", "O", "O", "O", "O", "O", "Hf", "Hf", "Hf", "Hf", "Hf", "Hf", "Hf", "Hf", "O", "O", "O", "O", "O", "O", "O", "O", "O", "O", "O", "O", "O", "O", "O", "O", "Hf", "Hf", "Hf", "Hf", "Hf", "Hf", "Hf", "Hf", "O", "O", "O", "O", "O", "O", "O", "O"], "positions": [[4.043, 3.686, 2.0], [4.043, 8.87, 2.0], [9.132, 3.686, 2.0], [9.132, 8.87, 2.0], [1.29, 1.035, 2.263], [1.29, 6.219, 2.263], [6.38, 1.035, 2.263], [6.38, 6.219, 2.263], [2.806, 4.949, 2.895], [2.806, 10.134, 2.895], [7.896, 4.949, 2.895], [7.896, 10.134, 2.895], [0.106, 2.399, 3.099], [0.106, 7.583, 3.099], [5.196, 2.399, 3.099], [5.196, 7.583, 3.099], [1.55, 3.67, 3.667], [1.55, 8.854, 3.667], [6.64, 3.67, 3.667], [6.64, 8.854, 3.667], [3.633, 1.3, 3.998], [3.633, 6.484, 3.998], [8.723, 1.3, 3.998], [8.723, 6.484, 3.998], [3.912, 3.978, 4.606], [3.924, 9.162, 4.564], [9.001, 3.978, 4.606], [9.013, 9.162, 4.564], [0.869, 1.602, 4.998], [0.864, 6.782, 4.985], [5.958, 1.602, 4.998], [5.954, 6.782, 4.985], [2.46, 2.815, 5.476], [2.488, 7.969, 5.442], [7.55, 2.815, 5.476], [7.578, 7.969, 5.442], [4.746, 0.224, 5.813], [4.756, 5.418, 5.831], [9.835, 0.224, 5.813], [9.846, 5.418, 5.831], [1.223, 4.16, 6.31], [1.236, 9.35, 6.271], [6.313, 4.16, 6.31], [6.325, 9.35, 6.271], [3.172, 1.286, 6.74], [3.181, 6.447, 6.682], [8.262, 1.286, 6.74], [8.27, 6.447, 6.682], [3.55, 3.797, 7.217], [3.622, 9.006, 7.095], [8.64, 3.797, 7.217], [8.712, 9.006, 7.095], [0.409, 0.97, 7.692], [0.482, 6.195, 7.665], [5.498, 0.97, 7.692], [5.572, 6.195, 7.665], [2.058, 4.954, 8.1], [2.088, 10.117, 8.031], [7.147, 4.954, 8.1], [7.177, 10.117, 8.031], [4.263, 2.328, 8.52], [4.441, 7.672, 8.468], [9.352, 2.328, 8.52], [9.53, 7.672, 8.468], [0.648, 3.675, 8.946], [0.976, 8.774, 8.95], [5.738, 3.675, 8.946], [6.066, 8.774, 8.951], [2.6, 1.273, 9.382], [2.944, 6.477, 9.28], [7.69, 1.273, 9.382], [8.033, 6.477, 9.28], [3.003, 3.954, 9.874], [3.402, 9.122, 9.684], [8.092, 3.953, 9.874], [8.492, 9.122, 9.684], [4.97, 1.571, 10.419], [5.27, 6.892, 10.379], [-0.12, 1.571, 10.419], [0.181, 6.892, 10.379], [1.342, 2.935, 10.816], [1.953, 7.867, 10.71], [6.431, 2.935, 10.816], [7.042, 7.867, 10.71], [3.332, 0.435, 11.088], [4.04, 5.427, 10.933], [8.422, 0.435, 11.088], [9.13, 5.427, 10.933], [0.298, 4.252, 11.767], [2.04, 9.466, 11.823], [5.388, 4.252, 11.767], [7.13, 9.466, 11.823], [2.504, 1.904, 12.008], [2.81, 6.518, 11.916], [7.593, 1.904, 12.008], [7.899, 6.518, 11.916]], "held_atoms": [0, 1, 2, 3, 4, 5, 6, 7, 8, 9, 10, 11, 12, 13, 14, 15, 16, 17, 18, 19, 20, 21, 22, 23], "kicked_atoms": [92], "direction_of_the_kick": [0.082, 0.762, 0.643], "moves_of_over_0.2_Å_by_the_end_of_the_trial_at_14.45_eV": {"O 92": [0.51, 6.42, 2.73]}}, "run_times": ["r²SCAN relaxation in VASP (96 atoms): 519 s on 16 vCPUs (AMD EPYC).", "single point in VASP (r²SCAN), 8 runs (95 to 96 atoms): 204 to 614 s each on 16 vCPUs (AMD EPYC).", "single points of a free atom or molecule in VASP, in several spin states (r²SCAN) (1 atoms): 37 s on 16 vCPUs (AMD EPYC).", "a leg of a r²SCAN trajectory in VASP, 32 runs (96 atoms): 1,029 to 5,959 s each on 16 vCPUs (AMD EPYC, Intel Xeon).", "single points in VASP (r²SCAN, r²SCAN+rVV10, PBEsol, RPBE), 2 runs (95 to 96 atoms): 193 to 274 s each on 16 vCPUs (AMD EPYC, Intel Xeon).", "single points of a free atom or molecule in VASP, in several spin states (r²SCAN, r²SCAN+rVV10, PBEsol, RPBE) (1 atoms): 45 s on 16 vCPUs (AMD EPYC).", "r²SCAN single point in VASP, with Bader's charges by critic2 (96 atoms): 201 s on 16 vCPUs (AMD EPYC).", "single points in VASP (r²SCAN, HSE06), 2 runs (95 to 96 atoms): 748 to 909 s each on 16 vCPUs (AMD EPYC).", "single points of a free atom or molecule in VASP, in several spin states (r²SCAN, HSE06) (1 atoms): 55 s on 16 vCPUs (AMD EPYC)."]}